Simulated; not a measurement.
{"series": "CH3CCC(CH3)O*, on the clean faces of conductors", "what_changes": "the face", "about": "These values are gathered from the members' own records, and the series may have further members that aren't given here. A pair of members is compared in the methods that have both. The methods disagree on it if two put it in opposite orders, each by more than any stated margin, and it's otherwise too close to tell if one is within that margin. Signs are counted likewise. A percentage is null where the mean size is within the margin. Agreement between methods doesn't show that they're right.", "quantities": [{"quantity": "the energy of CH3CCC(CH3)O(g) → CH3CCC(CH3)O*, in eV", "methods_and_checks": ["Plane-wave PAW DFT. rev-vdW-DF2 made the structures and vibrations, from starts that learned potentials proposed, and r²SCAN+rVV10, optB88-vdW and RPBE are single points on those structures. optB88-vdW is close kin to rev-vdW-DF2, so their agreement shows little, and RPBE has no dispersion, so it binds large fragments too weakly. A star marks what is adsorbed. Each fragment is alone in its cell on a clean face, where a film that grows is crowded and rough. Energies are electronic, with no zero-point energy unless they say so. Against 9 binding energies of H, O and small molecules on Ru, Rh and Ir, derived from measurements, the mean absolute error was 0.33 eV (29% of the mean size) in rev-vdW-DF2, 0.49 (43%) in r²SCAN+rVV10, 0.33 (29%) in optB88-vdW and 0.29 (25%) in RPBE. In rev-vdW-DF2, all of them were too strong. RPBE's error is mostly that of NH₃ and two alkanes, which it binds too weakly or not at all. In rev-vdW-DF2, 7 differences between them of over 0.2 eV (0.61 on average) were 25% off, and 100% had the right sign. So rev-vdW-DF2 missed our pass mark (0.2 eV and 25%, with differences under 50% off and 85% right in sign). Trends between faces are barely tested. No measured case had a halogen, a precursor or a large ligand, or was on Mo or a compound."], "members": [{"member": "CoSi₂(110)", "rev-vdW-DF2": -3.11, "r²SCAN+rVV10": -3.43, "optB88-vdW": -3.11, "RPBE": -1.78}, {"member": "CsCl-type RuSi(110)", "rev-vdW-DF2": -2.59, "r²SCAN+rVV10": -2.72, "optB88-vdW": -2.62, "RPBE": -1.1}, {"member": "Mo(110)", "rev-vdW-DF2": -4.94, "r²SCAN+rVV10": -5.38, "optB88-vdW": -4.81, "RPBE": -3.3}, {"member": "NiAl(110)", "rev-vdW-DF2": -2.66, "r²SCAN+rVV10": -2.99, "optB88-vdW": -2.63, "RPBE": -1.26}, {"member": "RhAl(110)", "rev-vdW-DF2": -2.81, "r²SCAN+rVV10": -3.04, "optB88-vdW": -2.76, "RPBE": -1.44}, {"member": "RuAl(100)", "rev-vdW-DF2": -2.94, "r²SCAN+rVV10": -2.92, "optB88-vdW": -3.07, "RPBE": -1.91}], "agreement": {"margin": 0.05, "all methods but RPBE": {"on_each_member's_sign": {"agree": 6, "disagree": 0}, "on_each_pair's_order": {"agree": 10, "disagree": 2, "too_close_to_tell": 3}}, "all methods": {"on_each_member's_sign": {"agree": 6, "disagree": 0}, "on_each_pair's_order": {"agree": 10, "disagree": 3, "too_close_to_tell": 2}}, "r²SCAN+rVV10 against rev-vdW-DF2": {"on_each_member's_sign": {"agree": 6, "disagree": 0}, "on_each_pair's_order": {"agree": 12, "disagree": 2, "too_close_to_tell": 1}, "mean_difference": -0.238, "mean_absolute_difference_as_percent_of_the_mean_size": 7.7, "mean_absolute_difference_in_changes_between_members_as_percent_of_their_mean_size": 22.6}, "optB88-vdW against rev-vdW-DF2": {"on_each_member's_sign": {"agree": 6, "disagree": 0}, "on_each_pair's_order": {"agree": 13, "disagree": 0, "too_close_to_tell": 2}, "mean_difference": 0.00833, "mean_absolute_difference_as_percent_of_the_mean_size": 1.9, "mean_absolute_difference_in_changes_between_members_as_percent_of_their_mean_size": 11.9}, "RPBE against rev-vdW-DF2": {"on_each_member's_sign": {"agree": 6, "disagree": 0}, "on_each_pair's_order": {"agree": 14, "disagree": 1}, "mean_difference": 1.38, "mean_absolute_difference_as_percent_of_the_mean_size": 43.4, "mean_absolute_difference_in_changes_between_members_as_percent_of_their_mean_size": 26.9}}}]}